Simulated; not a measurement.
{"formula": "Ti4InC2As", "space_group": "P-6m2", "property": "relaxed structure and formation energy", "method": {"name": "r²SCAN", "program": "dft", "known_error": "On alloys and other crystals with few anions or none in our tests, it missed measured formation enthalpies by 0.05 eV per atom and volumes by 1.5% on average. Its competing phases and elements may have used any of our builds. Put on one zero, their energies agreed within 0.13 meV per atom in nine of ten, but about one magnetic run in fifty ended in another state."}, "notes": ["A learned potential took the relaxation's first steps, and DFT finished it. No distortion of lower symmetry was looked for, except any that an order of spins or orbitals brings, so the crystal may be unstable against one.", "The hull is built from a list of measured and predicted phases of these elements, in the same method. Most of those were relaxed by a learned potential and then loosely by DFT, which in a few left the potential's cell as it was.", "In our tests the cohesive energies of 22 transition metals missed by 0.4 eV per atom on average, and a compound carries its elements' errors in proportion.", "The states at the Fermi level are averaged over about 0.1 eV.", "A label such as Ti1 counts that element's sites, in the structure's order.", "Our list of phases has no other structure of this formula, so none was compared."], "values": {"formation_energy_eV_per_atom": -0.896, "energy_above_hull_meV_per_atom": 35, "cohesive_energy_eV_per_atom": 5.8, "band_gap_eV": 0.0, "states_at_fermi_level_per_eV_per_atom": 0.47, "unenhanced_sommerfeld_coefficient_mJ_per_K2_per_mol_of_atoms": 1.1, "density_g_per_cm3": 5.94, "volume_Å3_per_atom": 14.17, "magnetic_order": "none", "dimensions_of_bonding": 3, "is_polar": false, "nearest_neighbours_Å": {"Ti–C": 2.13, "Ti–As": 2.62, "Ti–In": 3.03}, "neighbours": {"Ti1": "3 C at 2.16 Å, 3 As at 2.62 Å and 9 Ti (3 at 2.89 and 6 at 3.17 Å) [TiC₃As₃ octahedron, angles 74 to 95°]", "Ti2": "3 C at 2.13 Å, 9 Ti (3 at 2.89 and 6 at 3.17 Å) and 3 In at 3.03 Å", "In": "6 Ti at 3.03 Å and 6 In at 3.17 Å [anticuboctahedron]", "C": "6 Ti (3 at 2.13 and 3 at 2.16 Å)", "As": "6 Ti at 2.62 Å"}, "lowest_mixture_of_other_formulas": [{"formula": "Ti3InC2", "space_group": "P6_3/mmc", "share_of_atoms": 0.75, "formation_energy_eV_per_atom": -0.887, "structure_is_by_analogy": true}, {"formula": "TiAs", "space_group": "P6_3/mmc", "share_of_atoms": 0.25, "formation_energy_eV_per_atom": -1.06, "structure_is_from": "the Materials Project"}], "energy_above_that_mixture_meV_per_atom": 35}, "structure": {"cell": {"a": 3.165, "c": 13.063}, "sites": [["Ti", "2g", 0, 0, 0.3566], ["Ti", "2h", "1/3", "2/3", 0.185], ["In", "1a", 0, 0, 0], ["C", "2i", "2/3", "1/3", 0.2683], ["As", "1d", "1/3", "2/3", 0.5]], "relaxed_in": "r²SCAN", "before_relaxation": {"source": "a calculated one from the Open Quantum Materials Database", "space_group": "P-6m2", "cell": {"a": 3.166, "c": 13.142}, "sites": [["Ti", "2g", 0, 0, 0.3547], ["Ti", "2h", "1/3", "2/3", 0.1838], ["In", "1a", 0, 0, 0], ["C", "2i", "2/3", "1/3", 0.2669], ["As", "1d", "1/3", "2/3", 0.5]]}}, "notes_on_the_results": {"notes": ["Through its 3 C and 3 As, Ti1 shares a face with 1 Ti, edges with 9 Ti, and corners with 9 Ti (Ti–C/As–Ti 139 to 178°). Through its 3 C, Ti2 shares edges with 3 Ti, and corners with 9 Ti (Ti–C–Ti 96 to 178°). That count leaves out In.", "The formation energy is relative to ω-Ti (lower in r²SCAN than its usual form), tetragonal In, graphite and black As (not its usual form).", "No lower state came from starting with parallel or opposed spins."]}, "run_times": {"relaxation_and_ground_state": ["The learned potential PET-MAD, first guess at the structure, which DFT may not use (8 atoms): 18 s on 4 vCPUs (AMD EPYC).", "r²SCAN single point, 11 runs (8 atoms): from 9 s (363 k-points, light settings) to 21 s (1,024 k-points) on 4 vCPUs (AMD EPYC), summing to 2.7 min.", "r²SCAN single point, 2 runs (16 atoms, spin-polarised, light settings): 12 s (216 k-points) and 16 s (288 k-points) on 16 vCPUs (AMD EPYC).", "r²SCAN relaxation (8 atoms, 432 k-points, 6 steps): 25 s on 4 vCPUs (AMD EPYC).", "r²SCAN single point with band energies (8 atoms, 441 k-points, bands at 164 k-points): 28 s on 4 vCPUs (AMD EPYC).", "Together these used 23 vCPU-minutes."]}}